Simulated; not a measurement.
{"material": "amorphous SiO₂/largely crystalline HfO₂ with an oxide layer of 75% Ti and 25% Ga", "family": "dipole layers between amorphous silica and largely crystalline hafnia", "design": {"dopant": "Ga", "codopant": "Ti", "share": 75}, "added_cations_1e14_per_cm2": {"Ga": 1.81, "Ti": 5.44}, "method": "Learned potentials made this structure. NEP89 quenched the two films, and PET-MAD relaxed them, and then, with every mass set to 25 u, melted the middle of the stack at 5000 K, held it at 3200 K for 4.5 ps, cooled it to 1400 K in 9 ps and then to 100 K, and relaxed it. r²SCAN at 500 eV (PAW, Γ point, dipole correction) then relaxed it for up to 12 steps, towards 0.12 eV/Å. Atoms tagged 0 stayed where the potentials put them, and those tagged 2 moved as one body. The undoped stacks' and crystalline oxides' values were calculated beforehand in the DFT code, with the same PAW files. A threshold shift is the vacuum step of a blank, which is the same stack with a layer of HfO₂, less this stack's.", "check_against_measurements": "This method missed its check: for six elements, differences between mean shifts were 0.32 V off, where 0.25 was allowed and predicting no change gives 0.44. That supports a large change's direction, and not its size. The other quantities are unchecked. No measured shift was compared for Ga. Measured with Ti alone, in other stacks: about +0.25 V for 1 nm of its oxide (Maeng et al., Applied Physics Letters 96, 082905, 2010).", "limits": "There is no silicon channel, gate metal or fixed charge, and the layer was put at the interface by hand. The potentials have no explicit long-range electrostatics. PET-MAD's energies favour large dipoles more than r²SCAN's do, so it probably exaggerates differences between layers. The slab's free faces can set its gap. The melt's height is fixed by an assumed volume for each oxide, which the added thickness mostly repeats.", "note": "This is one small glass. Its step scatters from glass to glass by 0.6 to 1.2 V, depending on the layer, so only the mean of many is a prediction. A state's shares are as the DFT code divides it among the atoms, and another division would give other shares.", "zero_of_the_shifts": "The blank only adds HfO₂ to HfO₂, which should shift nothing, yet its vacuum step lies 0.26 ± 0.05 V from that of the stack with no layer, for an unknown cause. So the zero of these shifts is unsure by about that much, and those from the blank were mostly more negative than the measured ones.", "threshold_shift_of_all_cells_V": {"mean": 0.003, "standard_error": 0.065, "cells": 126, "mean_from_the_stack_with_no_layer": 0.259}, "r2SCAN": {"vacuum_step_hafnia_less_silica_eV": -2.414, "slab_gap_eV": 2.921, "highest_filled_state_shares": {"O": 0.95, "Si": 0.03, "Hf": 0.0, "Ti": 0.01, "Ga": 0.0}, "lowest_empty_state_shares": {"O": 0.2, "Si": 0.0, "Hf": 0.02, "Ti": 0.78, "Ga": 0.0}, "threshold_shift_V": 1.026, "largest_force_left_eV_per_angstrom": 0.076, "dopants": {"Ga": {"effective_coordination_number": 4.93, "oxygen_bond_angstrom": 1.94, "share_of_its_oxygens_on_Si": 0.0, "share_of_its_oxygens_on_Hf": 1.0}, "Ti": {"effective_coordination_number": 4.33, "oxygen_bond_angstrom": 1.88, "share_of_its_oxygens_on_Si": 0.36, "share_of_its_oxygens_on_Hf": 0.64}}, "Si_O_Si_bridges": 43, "oxygens_on_one_Si": 10, "O_O_bonds": 0}, "structure_from_the_learned_potentials": {"cell_angstrom": [10.5, 10.5, 29.0], "elements": "O O O Si O O Si Si O O O O O O Si O O Si Si O O O Si O O Si Si Si Si O O O Si Si O O O O O O O O O Si O Si O O O O O O Si Si Si O Si O Si O Si O O Si O Si Si O O O O O O O Hf O O O Hf O O O Hf O O O O Hf Hf Hf O Hf Hf Hf O Hf Hf O Hf O Hf Hf O O O Hf Hf O O O O O Hf O O O Hf O O O Hf Hf O Hf O Hf Hf O O O O O O O O O Hf O O O O O O O O Ti O O O Ti O Ti Ti O O O O Ga O Ti O Ti O O Ga O O", "tags": "00101011101100111000011000001111010101111000110011001100011111110000110021212221121112122211212111211121221221111212221222212111111222112222121211111111111111111111111", "positions_angstrom": [[1.993, 1.491, 8.941], [4.124, 2.274, 7.544], [1.983, 8.322, 12.701], [9.264, 4.665, 6.02], [7.033, 8.8, 12.553], [5.684, 2.677, 5.512], [4.46, 10.0, 9.592], [2.799, 5.104, 10.361], [8.266, 0.979, 10.38], [8.797, 4.752, 7.574], [8.325, 9.285, 14.922], [1.452, 5.781, 9.678], [2.145, 7.383, 8.004], [10.11, 0.345, 8.696], [5.832, 5.536, 10.354], [8.707, 8.959, 10.114], [3.258, 3.639, 9.785], [0.971, 0.713, 7.933], [4.201, 2.12, 5.938], [4.209, 0.537, 5.576], [8.827, 8.846, 6.029], [2.727, 2.15, 12.137], [8.677, 10.35, 9.293], [0.707, 1.694, 6.651], [6.186, 9.282, 6.009], [2.077, 8.446, 6.771], [9.853, 7.606, 6.339], [4.667, 9.713, 6.397], [3.973, 1.223, 11.783], [4.594, 7.922, 12.121], [7.927, 2.776, 12.203], [6.6, 4.722, 9.148], [0.854, 7.152, 8.969], [8.965, 2.338, 10.994], [7.365, 2.613, 7.643], [4.237, 5.872, 10.127], [4.688, 10.034, 7.985], [3.235, 9.097, 10.237], [9.465, 6.96, 11.825], [0.581, 8.18, 10.227], [3.682, 10.305, 12.498], [10.065, 7.369, 7.965], [2.804, 2.816, 5.365], [7.881, 3.848, 8.561], [4.239, 1.005, 10.174], [6.787, 2.017, 13.062], [1.689, 9.894, 7.376], [1.978, 3.761, 7.642], [10.276, 4.467, 12.199], [6.56, 6.968, 10.617], [3.549, 8.567, 6.096], [7.71, 10.076, 8.033], [3.266, 8.857, 11.893], [9.808, 5.806, 12.908], [2.926, 2.761, 8.511], [8.186, 3.61, 5.346], [1.425, 3.113, 6.257], [5.816, 9.436, 10.29], [8.154, 9.627, 13.351], [7.57, 0.699, 13.668], [6.017, 8.274, 11.405], [10.486, 2.1, 11.468], [5.438, 1.664, 12.318], [9.774, 8.401, 11.197], [9.304, 6.249, 5.603], [7.235, 2.443, 6.021], [7.643, 9.903, 6.422], [7.726, 0.898, 5.73], [8.818, 3.414, 9.788], [2.357, 4.774, 11.882], [0.268, 4.088, 5.686], [0.856, 7.983, 5.788], [8.345, 4.801, 23.601], [9.533, 1.214, 19.978], [1.8, 3.048, 23.225], [9.418, 4.9, 20.041], [8.342, 1.302, 23.597], [0.329, 10.049, 21.84], [9.715, 8.298, 22.126], [4.311, 1.29, 19.974], [3.638, 1.897, 15.486], [0.327, 3.05, 21.838], [4.568, 6.34, 15.792], [0.315, 8.179, 16.009], [6.094, 6.661, 18.582], [3.052, 10.056, 21.642], [3.891, 8.218, 19.803], [1.801, 10.049, 23.227], [1.801, 6.548, 23.221], [7.052, 6.548, 23.229], [4.227, 4.712, 19.984], [3.007, 2.938, 19.458], [4.467, 8.301, 22.123], [2.954, 10.152, 19.557], [3.095, 8.301, 23.593], [8.099, 10.05, 19.506], [7.866, 6.594, 19.552], [9.388, 8.386, 19.868], [7.048, 3.048, 23.226], [2.705, 6.954, 15.132], [8.332, 3.066, 19.552], [0.05, 4.988, 18.224], [0.652, 1.3, 23.653], [9.635, 3.188, 18.082], [3.096, 4.798, 23.592], [9.715, 1.299, 22.126], [5.566, 1.159, 18.053], [5.904, 8.303, 23.654], [5.577, 3.048, 21.835], [9.568, 9.442, 12.505], [7.036, 1.451, 19.388], [7.0, 4.51, 19.274], [1.495, 1.464, 15.41], [3.054, 6.55, 21.637], [1.779, 1.394, 19.848], [5.58, 6.551, 21.839], [4.462, 1.298, 22.126], [0.654, 4.802, 23.651], [9.143, 6.559, 17.969], [8.303, 10.049, 21.642], [7.05, 10.049, 23.226], [9.713, 4.799, 22.126], [8.346, 8.299, 23.599], [8.301, 0.424, 16.04], [0.654, 8.296, 23.652], [2.899, 6.333, 19.444], [10.438, 8.292, 17.906], [6.604, 1.641, 16.413], [1.252, 9.689, 18.642], [4.29, 10.076, 18.056], [6.857, 8.481, 19.839], [8.302, 6.549, 21.643], [0.33, 6.548, 21.832], [5.903, 4.799, 23.65], [4.464, 2.942, 17.898], [1.523, 1.778, 17.346], [4.466, 4.799, 22.121], [5.901, 1.298, 23.652], [3.048, 3.045, 21.638], [3.094, 1.301, 23.601], [3.576, 4.502, 15.146], [8.299, 3.053, 21.642], [5.716, 4.726, 16.516], [5.582, 10.05, 21.833], [6.045, 4.732, 11.748], [1.726, 5.106, 14.888], [9.361, 10.278, 17.783], [8.399, 5.523, 13.676], [5.295, 8.042, 16.553], [4.815, 3.173, 15.668], [6.832, 9.898, 17.806], [6.719, 4.941, 13.412], [1.245, 3.285, 12.299], [0.488, 6.265, 13.966], [0.952, 4.923, 16.423], [3.766, 5.99, 17.746], [1.312, 3.286, 14.216], [5.396, 4.879, 18.351], [9.944, 1.263, 15.481], [5.543, 8.483, 18.245], [6.286, 3.161, 14.18], [1.502, 8.303, 14.581], [1.711, 4.477, 19.303], [1.156, 6.889, 18.682], [0.366, 1.018, 18.586], [1.849, 10.044, 14.933], [5.726, 6.15, 14.17]]}, "structure_after_r2SCAN": {"cell_angstrom": [10.5, 10.5, 29.0], "elements": "O O O Si O O Si Si O O O O O O Si O O Si Si O O O Si O O Si Si Si Si O O O Si Si O O O O O O O O O Si O Si O O O O O O Si Si Si O Si O Si O Si O O Si O Si Si O O O O O O O Hf O O O Hf O O O Hf O O O O Hf Hf Hf O Hf Hf Hf O Hf Hf O Hf O Hf Hf O O O Hf Hf O O O O O Hf O O O Hf O O O Hf Hf O Hf O Hf Hf O O O O O O O O O Hf O O O O O O O O Ti O O O Ti O Ti Ti O O O O Ga O Ti O Ti O O Ga O O", "tags": "00101011101100111000011000001111010101111000110011001100011111110000110021212221121112122211212111211121221221111212221222212111111222112222121211111111111111111111111", "positions_angstrom": [[1.993, 1.491, 8.941], [4.124, 2.274, 7.544], [2.048, 8.242, 12.556], [9.264, 4.665, 6.02], [7.118, 8.723, 12.503], [5.684, 2.677, 5.512], [4.53, 9.981, 9.572], [2.828, 5.118, 10.392], [8.286, 0.942, 10.383], [8.797, 4.752, 7.574], [8.473, 9.132, 14.823], [1.479, 5.809, 9.732], [2.145, 7.383, 8.004], [10.11, 0.345, 8.696], [5.867, 5.489, 10.327], [8.723, 8.918, 10.081], [3.202, 3.627, 9.815], [0.971, 0.713, 7.933], [4.201, 2.12, 5.938], [4.209, 0.537, 5.576], [8.827, 8.846, 6.029], [2.88, 2.116, 12.128], [8.689, 10.323, 9.28], [0.707, 1.694, 6.651], [6.186, 9.282, 6.009], [2.077, 8.446, 6.771], [9.853, 7.606, 6.339], [4.667, 9.713, 6.397], [4.099, 1.164, 11.759], [4.664, 7.886, 12.08], [8.069, 2.719, 12.2], [6.596, 4.714, 9.092], [0.854, 7.152, 8.969], [9.044, 2.291, 10.936], [7.365, 2.613, 7.643], [4.277, 5.839, 10.127], [4.688, 10.034, 7.985], [3.307, 9.069, 10.182], [9.551, 6.912, 11.73], [0.631, 8.233, 10.175], [3.745, 10.251, 12.452], [10.065, 7.369, 7.965], [2.804, 2.816, 5.365], [7.881, 3.848, 8.561], [4.322, 0.986, 10.15], [6.932, 1.908, 13.008], [1.689, 9.894, 7.376], [1.978, 3.761, 7.642], [10.408, 4.409, 12.008], [6.621, 6.902, 10.6], [3.549, 8.567, 6.096], [7.71, 10.076, 8.033], [3.346, 8.816, 11.814], [9.958, 5.734, 12.764], [2.926, 2.761, 8.511], [8.186, 3.61, 5.346], [1.425, 3.113, 6.257], [5.883, 9.393, 10.26], [8.259, 9.527, 13.277], [7.715, 0.594, 13.614], [6.087, 8.22, 11.362], [10.576, 2.014, 11.366], [5.591, 1.522, 12.274], [9.825, 8.376, 11.132], [9.304, 6.249, 5.603], [7.235, 2.443, 6.021], [7.643, 9.903, 6.422], [7.726, 0.898, 5.73], [8.833, 3.394, 9.772], [2.466, 4.77, 11.939], [0.268, 4.088, 5.686], [0.856, 7.983, 5.788], [8.729, 4.628, 23.363], [9.915, 1.064, 19.75], [2.184, 2.876, 22.987], [9.784, 4.724, 19.815], [8.726, 1.129, 23.359], [0.713, 9.877, 21.602], [10.099, 8.126, 21.888], [4.683, 1.134, 19.745], [3.849, 1.776, 15.237], [0.711, 2.878, 21.6], [4.799, 6.246, 15.559], [0.507, 8.034, 15.821], [6.455, 6.508, 18.354], [3.436, 9.883, 21.404], [4.268, 8.054, 19.574], [2.185, 9.876, 22.989], [2.185, 6.375, 22.983], [7.436, 6.376, 22.991], [4.598, 4.546, 19.74], [3.355, 2.777, 19.225], [4.851, 8.128, 21.886], [3.326, 9.978, 19.317], [3.479, 8.128, 23.355], [8.445, 9.892, 19.295], [8.223, 6.419, 19.324], [9.752, 8.216, 19.662], [7.432, 2.876, 22.988], [2.943, 6.851, 14.906], [8.694, 2.914, 19.309], [0.399, 4.827, 17.973], [1.036, 1.127, 23.415], [9.942, 3.062, 17.81], [3.479, 4.626, 23.354], [10.099, 1.126, 21.888], [5.917, 1.012, 17.862], [6.288, 8.13, 23.416], [5.961, 2.875, 21.598], [9.665, 9.403, 12.432], [7.408, 1.286, 19.188], [7.347, 4.343, 19.03], [1.733, 1.33, 15.171], [3.438, 6.378, 21.4], [2.155, 1.216, 19.607], [5.964, 6.378, 21.601], [4.846, 1.126, 21.888], [1.038, 4.629, 23.413], [9.481, 6.387, 17.754], [8.687, 9.877, 21.404], [7.434, 9.877, 22.988], [10.097, 4.627, 21.888], [8.729, 8.126, 23.361], [8.572, 0.285, 15.892], [1.038, 8.124, 23.414], [3.232, 6.166, 19.224], [10.766, 8.119, 17.723], [6.95, 1.532, 16.264], [1.622, 9.502, 18.427], [4.636, 9.936, 17.819], [7.227, 8.31, 19.618], [8.686, 6.377, 21.405], [0.714, 6.376, 21.594], [6.287, 4.626, 23.412], [4.757, 2.771, 17.641], [1.794, 1.624, 17.104], [4.85, 4.626, 21.884], [6.285, 1.126, 23.414], [3.432, 2.872, 21.401], [3.478, 1.128, 23.364], [3.806, 4.403, 14.917], [8.683, 2.88, 21.404], [5.974, 4.628, 16.278], [5.965, 9.878, 21.595], [6.139, 4.608, 11.661], [1.965, 5.011, 14.598], [9.705, 10.112, 17.599], [8.583, 5.391, 13.566], [5.591, 7.908, 16.34], [4.986, 3.075, 15.504], [7.17, 9.753, 17.602], [6.901, 4.82, 13.288], [1.344, 3.196, 12.16], [0.659, 6.177, 13.798], [1.29, 4.845, 16.195], [4.078, 5.87, 17.527], [1.422, 3.198, 14.056], [5.742, 4.761, 18.108], [10.209, 1.078, 15.259], [5.883, 8.321, 18.021], [6.436, 3.062, 14.096], [1.703, 8.183, 14.425], [2.066, 4.308, 19.062], [1.5, 6.725, 18.472], [0.73, 0.806, 18.364], [2.101, 9.898, 14.802], [5.951, 6.115, 13.957]]}, "run_times": ["melt and quench of 2 cells with the learned potential PET-MAD, 64 runs (167 atoms): 2,525 to 5,817 s each on 4 vCPUs (AMD EPYC, Intel Xeon).", "r²SCAN relaxation, 128 runs (167 atoms): 104 to 1,191 s each on 16 vCPUs (AMD EPYC, Intel Xeon).", "HSE06 single point, 4 runs (167 atoms): 773 to 1,158 s each on 16 vCPUs (Intel Xeon)."]}